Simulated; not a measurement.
{"formula": "MgAu2", "space_group": "Cmcm", "property": "Mössbauer parameters", "of": {"nucleus": "197Au"}, "method": {"name": "r²SCAN", "program": "dft", "known_error": "Those of linear gold(I) were 11 to 38% too small, and those of square-planar gold(III) up to 1.9 mm/s off, most of all where the measured one is near zero."}, "notes": ["Spin–orbit coupling is left out, which can move the gradients at and beside Au. In our tests it moved some heavy elements' by next to nothing, and Bi's in Bi₂Se₃ by over half."], "values": {"sites": {"Au": {"isomer_shift_mm_per_s": null, "quadrupole_splitting_mm_per_s": -1.1, "Vzz_1e21_V_per_m2": -10.4, "asymmetry": 0.07, "Vzz_axis": "along a (along its bonds to Au and Mg)"}}}, "structure": {"cell": {"a": 8.827, "b": 4.919, "c": 4.834}, "sites": [["Mg", "4c", 0, 0.212, 0.25], ["Au", "8g", 0.1615, 0.7065, 0.25]], "relaxed_in": "r²SCAN", "starting_structure": "a calculated one from the Alexandria database"}, "ground_state": {"method": "r²SCAN", "program": "dft", "energy_above_hull_meV_per_atom": 5, "magnetic_order": "none"}, "notes_on_the_results": {"notes": ["The parameters are for atoms at rest. Velocities are for the γ ray of 77.3 keV. The splitting has the sign of eQVzz, for the ground level's tabulated quadrupole moment Q of +547 mb (Stone, IAEA, INDC(NDS)-0833, 2021).", "At Au the isomer shift comes out as +2.40 mm/s.", "By Löwdin's projections in the DFT code, Au's d orbitals hold 9.82 electrons, and dxy + dx²−y² − (dxz + dyz)/2 − dz² is +0.01, with z along the axis of Vzz. These counts move charge from anions to cations, so they compare only between sites with like neighbours, and to about 0.03 electron. A positive imbalance makes Vzz more positive, but uneven p orbitals, which aren't counted, often outweigh it.", "The isomer shift is against a source in Pt, from the density at the nucleus by a straight line that is fitted to the measured shifts of 12 sites. It misses those by nearly a fifth of their range, so the shift isn't given as a value."]}, "run_times": {"this_property": ["r²SCAN single point with electric field gradients (6 atoms, 3,888 k-points): 99 s on 4 vCPUs (Intel Xeon).", "r²SCAN single point with electric field gradients on a coarser k-mesh as a check (6 atoms, 1,944 k-points): 28 s on 4 vCPUs (Intel Xeon).", "r²SCAN single point (6 atoms, 800 k-points): 37 s on 4 vCPUs (Intel Xeon).", "Together these used 11 vCPU-minutes."]}}